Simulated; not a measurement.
{"formula": "Sc4Ni2RhCu", "space_group": "R-3m", "property": "orbital make-up of the electronic states", "method": {"name": "r²SCAN, with Löwdin's projections of the states", "program": "our DFT code", "known_error": "In our tests on 61 crystals, our DFT code and VASP agreed within 0.05 eV on a centre and 1 point on a share nine times in ten, but another choice of orbitals often changes a share by 10 to 60% of itself, and typically moves a centre by 0.1 eV, or by 0.3 for an early metal's d and 0.7 for a metal's p."}, "notes": ["Our DFT code projects the states on free atoms' orbitals, made orthogonal by Löwdin's method, and our own script averages over energy, so counts and shares are approximate.", "A shell's centre is the mean energy of the middle 80% of its filled states, over all its element's atoms, and its marks are the means around their 10% and 90% points. Its count includes its share of the bonds, so a formally empty shell has one too.", "Energies are from the Fermi level, and states are counted down to −12 eV, or −17 for Sc 3d. A shell may have gaps between its marks, so its centre is a mean and needn't be a level. Weight in a distant band can pull a mark far out, and the centre too.", "Densities of states are of both spins, and are converged to about 5%, except beside narrow peaks and in dips. Those at the Fermi level are averaged over about 0.1 eV, so beside a steep edge they take in its tail.", "The rest of the states lies in shells that aren't named, such as most elements' outer s, or in no orbital, as between the atoms. Most metals' empty p shells aren't projected on, so their neighbours' counts and shares take in part of that weight.", "The d shell of Sc is wide enough to take in part of the neighbours' states, so its weight in the filled states and at the Fermi level can be too high."], "values": {"filled_shells": {"Sc 3d": {"electrons_per_atom": 1.9, "centre_eV": -2.22, "lower_mark_eV": -4.0, "upper_mark_eV": -0.4}, "Ni 3d": {"electrons_per_atom": 8.9, "centre_eV": -2.0, "lower_mark_eV": -2.9, "upper_mark_eV": -1.3}, "Rh 4d": {"electrons_per_atom": 8.4, "centre_eV": -2.94, "lower_mark_eV": -3.8, "upper_mark_eV": -1.6}, "Cu 3d": {"electrons_per_atom": 9.7, "centre_eV": -3.45, "lower_mark_eV": -3.8, "upper_mark_eV": -2.7}}, "states_at_the_fermi_level_per_eV_per_atom": 0.57, "mean_states_per_eV_per_atom_in_ranges_from_the_fermi_level": {"−1.5 to 0 eV": 0.58, "−0.3 to 0 eV": 0.56, "0 to 0.3 eV": 0.57, "0 to 1.5 eV": 0.87}, "shares_at_the_fermi_level_percent": {"Sc 3d": 45, "Ni 3d": 20, "Rh 4d": 5, "Cu 3d": 2, "the rest": 28}, "states_at_the_fermi_level_per_eV_per_atom_of_its_element": {"Sc 3d": 0.52, "Ni 3d": 0.46, "Rh 4d": 0.24, "Cu 3d": 0.091}}, "structure": {"cell": {"a": 4.502, "c": 22.165}, "sites": [["Sc", "6c", 0, 0, 0.1244], ["Sc", "6c", 0, 0, 0.3749], ["Ni", "6c", 0, 0, 0.2513], ["Rh", "3a", 0, 0, 0], ["Cu", "3b", 0, 0, 0.5]], "relaxed_in": "r²SCAN", "starting_structure": "a calculated one from the Alexandria database"}, "ground_state": {"method": "r²SCAN", "program": "our DFT code", "energy_above_hull_meV_per_atom": 6, "magnetic_order": "none"}, "notes_on_the_results": {"notes": ["Within 1.5 eV of the Fermi level the density of states, per eV and atom and averaged over about 0.1 eV, is highest (1.30) at +1.45 eV. Within 1.5 eV of the Fermi level it is lowest (0.47) at −1.15 eV."]}, "run_times": {"this_property": ["Our DFT code, r²SCAN single point with density of states (8 atoms, 9×9×9 k-mesh, 17×17×17 k-mesh for the density of states): 25 s on 16 vCPUs (AMD EPYC)."]}}